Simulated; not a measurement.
{"formula": "Ti7TaN8", "space_group": "Fm-3m", "property": "shifts of the vibrations at Γ with pressure", "method": {"name": "harmonic modes at Γ, from force constants by perturbation theory in r²SCAN, in cells with 2% less and more volume, with the shape and atoms relaxed", "program": "The DFT code, with our own scripts for the modes and their slopes", "known_error": "In our only test on a metal, Sb, the slope was nearly twice the measured one, while in 14 insulators without moments, half of 62 measured slopes, all under 10 cm⁻¹ per GPa, were met within 0.4."}, "notes": ["A Grüneisen parameter is −d ln ν/d ln V, and a slope is that times the frequency over the bulk modulus, both at zero pressure and 0 K.", "In our tests, two codes' Grüneisen parameters differed by up to 0.15 for lines above 170 cm⁻¹, and mostly by up to 0.4 for those from 90 to 150, and none under 90 was compared. For a line near 90 cm⁻¹ that pressure softens fast, they were −5.9 and −4.4.", "The k-points can move a metal's low modes far: in our tests a denser mesh raised one by half in one metal, and made a large imaginary one real in another.", "The values leave out spin–orbit coupling."], "caution": "Some of these results are doubtful; see the notes after them.", "values": {"highest_mode_slope_cm-1_per_GPa": 3.5, "highest_mode_gruneisen_parameter": 1.68, "least_gruneisen_parameter_of_modes_from_50_cm-1": 1.11, "modes": [{"frequency_cm-1": 132, "symmetry": "T1u", "allowed_in": "infrared", "gruneisen_parameter": 3.3, "slope_cm-1_per_GPa": 1.4, "kinetic_energy_and_motion": "Ta 63%, Ti 35%"}, {"frequency_cm-1": 171, "symmetry": "Eu", "allowed_in": "neither Raman nor infrared", "gruneisen_parameter": 3.78, "slope_cm-1_per_GPa": 2.1, "kinetic_energy_and_motion": "Ti 100%"}, {"frequency_cm-1": 174, "symmetry": "T2u", "allowed_in": "neither Raman nor infrared", "gruneisen_parameter": 3.71, "slope_cm-1_per_GPa": 2.1, "kinetic_energy_and_motion": "Ti 100%"}, {"frequency_cm-1": 183, "symmetry": "T1u", "allowed_in": "infrared", "gruneisen_parameter": 3.46, "slope_cm-1_per_GPa": 2.1, "kinetic_energy_and_motion": "Ti 99%"}, {"frequency_cm-1": 216, "symmetry": "A2u", "allowed_in": "neither Raman nor infrared", "gruneisen_parameter": 2.74, "slope_cm-1_per_GPa": 2.0, "kinetic_energy_and_motion": "Ti 100%"}, {"frequency_cm-1": 232, "symmetry": "T1u", "allowed_in": "infrared", "gruneisen_parameter": 1.76, "slope_cm-1_per_GPa": 1.4, "kinetic_energy_and_motion": "Ti 91%"}, {"frequency_cm-1": 254, "symmetry": "T2u", "allowed_in": "neither Raman nor infrared", "gruneisen_parameter": 1.11, "slope_cm-1_per_GPa": 0.9, "kinetic_energy_and_motion": "Ti 92%"}, {"frequency_cm-1": 282, "symmetry": "T1u", "allowed_in": "infrared", "gruneisen_parameter": 1.76, "slope_cm-1_per_GPa": 1.6, "kinetic_energy_and_motion": "Ti 97%"}, {"frequency_cm-1": 510, "symmetry": "T1u", "allowed_in": "infrared", "gruneisen_parameter": 2.1, "slope_cm-1_per_GPa": 3.5, "kinetic_energy_and_motion": "N 80%, Ti 20%; stretches Ti–N"}, {"frequency_cm-1": 520, "symmetry": "T2g", "allowed_in": "Raman", "gruneisen_parameter": 1.76, "slope_cm-1_per_GPa": 3.0, "kinetic_energy_and_motion": "N 100%; stretches Ti–N"}, {"frequency_cm-1": 531, "symmetry": "T1g", "allowed_in": "neither Raman nor infrared", "gruneisen_parameter": 1.67, "slope_cm-1_per_GPa": 2.9, "kinetic_energy_and_motion": "N 100%; stretches Ti–N"}, {"frequency_cm-1": 531, "symmetry": "T2u", "allowed_in": "neither Raman nor infrared", "gruneisen_parameter": 1.86, "slope_cm-1_per_GPa": 3.3, "kinetic_energy_and_motion": "N 92%; stretches Ti–N"}, {"frequency_cm-1": 537, "symmetry": "T1u", "allowed_in": "infrared", "gruneisen_parameter": 1.9, "slope_cm-1_per_GPa": 3.4, "kinetic_energy_and_motion": "N 95%; stretches Ti–N"}, {"frequency_cm-1": 568, "symmetry": "T1u", "allowed_in": "infrared", "gruneisen_parameter": 1.75, "slope_cm-1_per_GPa": 3.3, "kinetic_energy_and_motion": "N 97%; stretches Ti–N"}, {"frequency_cm-1": 571, "symmetry": "T2g", "allowed_in": "Raman", "gruneisen_parameter": 1.51, "slope_cm-1_per_GPa": 2.9, "kinetic_energy_and_motion": "N 100%; stretches Ti–N"}, {"frequency_cm-1": 590, "symmetry": "Eg", "allowed_in": "Raman", "gruneisen_parameter": 1.8, "slope_cm-1_per_GPa": 3.5, "kinetic_energy_and_motion": "N 100%; stretches Ta–N and Ti–N"}, {"frequency_cm-1": 617, "symmetry": "A1g", "allowed_in": "Raman", "gruneisen_parameter": 1.68, "slope_cm-1_per_GPa": 3.5, "kinetic_energy_and_motion": "N 100%; stretches Ta–N and Ti–N"}], "bulk_modulus_GPa": 301}, "structure": {"cell": {"a": 8.513}, "sites": [["Ti", "4a", 0, 0, 0], ["Ti", "24d", 0, 0.25, 0.25], ["Ta", "4b", 0.5, 0.5, 0.5], ["N", "8c", 0.25, 0.25, 0.25], ["N", "24e", 0.2483, 0, 0]], "relaxed_in": "r²SCAN", "starting_structure": "an ordered model of a disordered alloy, made by putting other elements into a structure from the Materials Project or the Crystallography Open Database and relaxing it with the learned potential PET-OMat"}, "ground_state": {"method": "r²SCAN", "program": "dft", "energy_above_hull_meV_per_atom": 30, "magnetic_order": "none"}, "notes_on_the_results": {"notes": ["In frozen waves, with the same functional and other k-points, the mode nearest to the one at 216 cm⁻¹ lies at 228, so that frequency is doubtful.", "If it's really a metal, free electrons largely hide the infrared lines.", "A separate calculation of its harmonic spectrum, by frozen waves, found no imaginary mode at its own wavevectors."]}, "run_times": {"this_property": ["r²SCAN relaxation in a fixed cell, 3 runs (16 atoms, 8×8×8 k-mesh, 3 steps): 7 to 10 s each on 16 vCPUs (AMD EPYC), summing to 25 s.", "r²SCAN DFPT Γ-point phonons with their ground state, 3 runs (16 atoms, 8×8×8 k-mesh): 16 to 18 min each on 16 vCPUs (AMD EPYC), summing to 51 min.", "Together these used 14 vCPU-hours."]}}